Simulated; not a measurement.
{"formula": "Na2MnCl5", "space_group": "Cmcm", "property": "refractive index and optical absorption", "method": {"name": "r²SCAN+U+rVV10 by independent particles, moved to HSE06's gap, without excitons, local fields, phonons or spin–orbit coupling", "program": "dft", "known_error": "We have no test on magnets, and in our tests on 54 other crystals with direct gaps over 1.2 eV, it missed the refractive index measured below the gap by 3% on average."}, "notes": ["In a magnet one shift for all transitions is crude, and those within an ion's own shell, which colour many such crystals, are missing.", "The onsets share the error of HSE06's gap. In our tests on 44 magnetic insulators of 3d metals, HSE06 missed the measured gap, mostly an edge of absorption, by 0.7 eV on average, and was usually too wide.", "The remaining notes are on the crystal's structure and ground state.", "In our tests on five chlorides and bromides, the gap in r²SCAN with a U was up to 1.5 eV too narrow.", "r²SCAN+U+rVV10 can choose the wrong magnetic order, or give one to a crystal that really has none."], "structure": {"cell": {"a": 5.394, "b": 12.545, "c": 12.092}, "sites": [["Na", "8f", 0, 0.1633, 0.0771], ["Mn", "4c", 0, 0.8145, 0.25], ["Cl", "4c", 0, 0.3, 0.25], ["Cl", "8f", 0, 0.0561, 0.6188], ["Cl", "8f", 0, 0.3146, 0.61]], "relaxed_in": "r²SCAN+U+rVV10 (U = 1.7 eV on Mn)", "starting_structure": "a calculated one from the Alexandria database"}, "values": {"refractive_index_at_long_wavelengths": 1.77, "electronic_permittivity": 3.14, "refractive_index_at_589_nm": 1.88, "refractive_index_at_589_nm_by_polarisation": {"along a": 1.67, "along b": 1.93, "along c": 2.02}, "birefringence_at_long_wavelengths": 0.226, "birefringence_at_589_nm": 0.348, "abbe_number": null, "onset_of_direct_absorption_at_1_per_μm_eV": 2.68, "onset_above_band_gap_eV": 0.29, "onset_of_direct_absorption_at_10_per_μm_eV": 2.86, "direct_absorption_at_589_nm_per_μm": 0, "efficiency_of_an_ideal_solar_cell_0.5_μm_thick_by_direct_absorption_percent": 9.8}, "ground_state": {"method": "r²SCAN+U+rVV10", "program": "dft", "energy_above_hull_meV_per_atom": 36, "magnetic_order": "antiferromagnetic"}, "notes_on_the_results": {"notes": ["Every transition is moved up by 1.06 eV, which makes the least direct gap 2.39 eV, as in HSE06. That is also its band gap.", "The transition across r²SCAN+U+rVV10's least direct gap is forbidden or nearly so: its Kane energy 2|p|²/m is under 0.01 eV. The first transition at that point whose mean Kane energy is 1 eV or more lies 2.36 eV higher.", "Some polarisation reaches 1 per μm at 2.48 eV, and at 5.06 eV all of them do, a spread of 2.58 eV. By axis, it is first reached at 5.06 eV along a, 2.75 eV along b and 2.48 eV along c. In between, the strongest absorption falls back to 0.06 per μm, at 4.27 eV.", "Up to 9 eV, the mean ε₂, smoothed by 0.1 eV, has 6 peaks, of which the lowest in energy and the most prominent are 1.8 at 2.9 eV, 1.7 at 3.5 eV, 2.7 at 4.8 eV and 2.5 at 5.4 eV.", "The mean index rises by 0.1478 from 656 to 486 nm, for an Abbe number of 5.9, which doesn't count, since the crystal absorbs at or near those wavelengths.", "Sunlight (AM1.5G) offers 7.7 mA/cm² above the band gap of 2.39 eV, of which a film 500 nm thick on a mirror, with no reflection at its front, absorbs 5.1. With only the radiative loss of a perfect absorber with that gap, a film's efficiency would be 9.8%."]}, "run_times": {"this_property": ["HSE06 single point with band energies (32 atoms, 12 k-points, bands at 9 k-points, spin-polarised): 1.9 min on 32 vCPUs (Intel Xeon).", "r²SCAN+U+rVV10 single point with independent-particle optics (32 atoms, 48 k-points, 304 bands, k·p interpolation between the k-points, spin-polarised): 4.7 min on 16 vCPUs (Intel Xeon).", "r²SCAN+U+rVV10 single point with independent-particle optics (32 atoms, 48 k-points, 1 k-point for the optics, 68 empty bands, spin-polarised): 99 s on 16 vCPUs (Intel Xeon).", "Together these used 2.7 vCPU-hours."]}}